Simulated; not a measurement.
{"step": "CCHCHCHCH(C)O* → CHCHCHC* + CCHO*", "face": "Ru(10-11)", "about": "Part of a network of reactions for the thermal atomic layer deposition of Ru on itself. The slab was cut from the crystal at rev-vdW-DF2's lattice (a = 2.711, c = 4.276 Å), and is 6.5 Å thick, with its lowest 50% of atoms held. In rev-vdW-DF2 its surface energy is 10% above that of the lowest face that was tried, (0001). In rev-vdW-DF2's tests of this slab with Cl, CO and an adatom, a finer k-mesh than the energies' moved an energy of adsorption by up to 0.02 eV (1.0%), a wider cell (where the site was the same) by 0.008 eV (0.4%), and more held layers by 0.09 eV (4.8%), where the percentages are of those energies' mean size.", "method": "Plane-wave PAW DFT in our DFT code. rev-vdW-DF2 made the structures and vibrations, from starts that learned potentials proposed, and r²SCAN+rVV10, optB88-vdW and RPBE are single points on those structures. optB88-vdW is close kin to rev-vdW-DF2, so their agreement shows little, and RPBE has no dispersion, so it binds large fragments too weakly. A star marks what is adsorbed. Each fragment is alone in its cell on a clean face, where a film that grows is crowded and rough. Energies are electronic, with no zero-point energy unless they say so. The slab is Ru56, with its lowest 28 atoms held, in a cell of 0.93 nm² by 22.5 Å, with a dipole correction. Its k-mesh is 2×2 shifted for structures and 3×3 for energies, which are extrapolated from a Gaussian smearing of 0.2 eV. Each energy had a search for lower electronic states. rev-vdW-DF2's also tested for a magnet, and the other methods have spin only where it found one. Wavenumbers are with the slab held still, so by the reduced mass the stretch of a bond to one of its atoms is too low, by up to about half where that atom is much the lighter. Reactants and products are each at their lowest found, and apart, from runs that aren't among those timed here. Atoms count as bonded within 1.22 times the sum of their covalent radii plus 0.1 Å, and hollows of different stacking aren't told apart.", "search": "The learned potential PET-MAD began 18 scans and 40 guesses with the bonds half made, and refined the lowest, which it also tried at 24 other places. Another learned potential climbed from 32 copies of the lowest tops. DFT tried 2 of the lowest paths, and a lower one may exist. Moves between sites and conformers are taken to be faster than the step. One calculator jumped between all these structures, which is the likely cause of any warning on its trajectory's energy.", "known_errors": ["Against 15 barriers of small molecules on Ru, Rh, Ir and NiAl, derived from measurements (three are those of functionals that match molecular beams, one of them RPBE), the mean absolute error was 0.41 eV (46% of the mean size) in rev-vdW-DF2, 0.50 (55%) in r²SCAN+rVV10, 0.35 (39%) in optB88-vdW and 0.16 (18%) in RPBE. On average rev-vdW-DF2 put the 7 from the gas 0.56 eV (77%) too low, the 5 splittings on the surface 0.29 eV (31%) too low and the 3 recombinations 0.28 eV (22%) too high. In rev-vdW-DF2, 29 differences between them of over 0.2 eV (0.87 on average) were 58% off, and 86% had the right sign. So rev-vdW-DF2 missed our pass mark (0.2 eV and 25%, with differences under 50% off and 85% right in sign). RPBE met it. Trends between faces are barely tested. No measured case had a halogen, a precursor or a large ligand, or was on Mo or a silicide.", "A random 162 steps were searched again on PET-MAD alone, about three times as hard and from another seed. In rev-vdW-DF2 its top was over 0.1 eV lower (about 14% of a typical barrier) in 24, and that much higher in 11. Only 10 of the lower ones were converged saddles that lead to the products, and those were at most 0.5 eV lower.", "As a test of the program alone, VASP made r²SCAN+rVV10 single points on the same structures for 1099 steps of smaller fragments without spin. Its barriers differed from our DFT code's by a mean 0.004 eV (0.6% of their mean size), and by at most 0.03."], "outcome": "The top is a saddle that was converged on DFT's forces, with a negative curvature along its mode. DFT relaxations from its two sides gave the structures before and after it. Those could stop at 0.05 eV/Å, so either may be a shelf and no true minimum.", "top_above_the_reactants_eV": {"rev-vdW-DF2": 0.41, "r²SCAN+rVV10": 0.43, "optB88-vdW": 0.43, "RPBE": 0.43, "range": "0.02 eV, 5% of their mean size (0.02 eV without RPBE)"}, "reaction_energy_eV": {"rev-vdW-DF2": -0.98, "r²SCAN+rVV10": -1.12, "optB88-vdW": -0.88, "RPBE": -0.86, "range": "0.26 eV, 27% of their mean size (0.24 eV without RPBE)", "signs": "agree"}, "rates": {"about": "By transition-state theory, at kT/h over the highest in free energy of the top and the two sides, with no tunnelling, diffusion or count of equivalent paths. Where two fragments meet, a constant is per site, and is to be multiplied by both coverages. The adsorbate's atoms vibrate harmonically on a rigid slab, with imaginary modes and those under 50 cm⁻¹ raised to that, which understates the entropy of what is loosely bound.", "°C": [200, 300, 400], "forward": {"rev-vdW-DF2_zero_point_change_to_the_top_eV": -0.07, "rev-vdW-DF2_prefactor_over_the_top_at_300_°C_per_s": "1.4e+13", "log10_rate_constant_per_s": {"rev-vdW-DF2": [9.4, 10.2, 10.7], "r²SCAN+rVV10": [9.2, 10.0, 10.5], "optB88-vdW": [9.2, 9.9, 10.5], "RPBE": [9.2, 9.9, 10.5], "range": [0.2, 0.3, 0.2], "range_without_RPBE": [0.2, 0.3, 0.2]}}, "backward": {"rev-vdW-DF2_zero_point_change_to_the_top_eV": 0.03, "rev-vdW-DF2_prefactor_over_the_top_at_300_°C_per_s": "6.4e+12", "log10_rate_constant_per_s": {"rev-vdW-DF2": [-2.3, 0.3, 2.2], "r²SCAN+rVV10": [-4.0, -1.0, 1.0], "optB88-vdW": [-1.4, 1.1, 2.8], "RPBE": [-1.3, 1.2, 2.9], "range": [2.7, 2.2, 1.9], "range_without_RPBE": [2.6, 2.1, 1.8]}}}, "in_rev-vdW-DF2": {"apart": {"CCHCHCHCH(C)O*": "C to 4 Ru (×2); C to 1 Ru (×3); O to 1 Ru", "CHCHCHC*": "C to 4 Ru; C to 1 Ru (×2); C to 3 Ru", "CCHO*": "C to 4 Ru; C to 1 Ru; O to 2 Ru"}, "along_the_path": {"before": {"eV_against_the_top_on_the_structures_mesh": -0.42, "parting_C6–C8_Å": 1.56, "bonded": "C to 4 Ru (×2); C to 1 Ru (×3); O to 1 Ru"}, "top": {"eV_against_the_top_on_the_structures_mesh": 0.0, "parting_C6–C8_Å": 1.96, "bonded": "C to 4 Ru (×2); C to 1 Ru (×2); C to 2 Ru; O to 1 Ru"}, "after": {"eV_against_the_top_on_the_structures_mesh": -0.91, "parting_C6–C8_Å": 3.23, "bonded": "C to 4 Ru (×2); C to 1 Ru (×2); C to 2 Ru; O to 1 Ru"}}, "at_the_top": {"bonds_to_the_slab_Å": {"C1–Ru(s)": [2.08, 2.08, 2.18, 2.31], "C2–Ru(s)": [2.23], "C4–Ru(s)": [2.24], "C6–Ru(s)": [2.11, 2.46], "C10–Ru(s)": [2.06, 2.13, 2.17, 2.19], "O11–Ru(s)": [2.09]}, "own_bonds_Å": {"C1–C2": 1.44, "C2–C4": 1.43, "C4–C6": 1.48, "C8–C10": 1.49, "C8–O11": 1.33}, "bader_charge_e": -1.71, "bader_charges_e": {"C1": -0.55, "C2": -0.07, "C4": -0.1, "C6": -0.29, "C8": 0.67, "C10": -0.59, "O11": -1.01}, "work_function_eV": {"clean": 5.2, "with_it": 4.72}, "d_band_centre_of_the_bonded_atoms_when_clean_eV": -1.38, "largest_move_of_a_slab_atom_Å": 0.15, "wavenumbers_cm-1": "459i 136 191 241 292 321 342 364 379 387 430 446 485 523 639 699 724 802 878 955 975 1020 1052 1111 1147 1157 1240 1333 1346 2894 2953 3005 3035", "structure_Å": "C1 0.00 0.00 0.93; C2 -0.46 -0.80 2.02; H3 0.21 -1.41 2.63; C4 -1.88 -0.93 2.17; H5 -2.24 -1.71 2.85; C6 -2.84 0.11 1.71; H7 -2.96 1.01 2.32; C8 -4.59 -0.70 2.06; H9 -4.28 -1.12 3.03; C10 -4.77 -1.55 0.85; O11 -5.58 0.20 2.09; Ru(s) 1.32 -1.46 -0.29; Ru(s) 1.25 1.20 -0.22; Ru(s) -1.41 1.28 0.08; Ru(s) -1.29 -1.55 0.09; Ru(s) -3.55 -0.12 -0.27; Ru(s) -3.61 -2.85 -0.24; Ru(s) -6.18 -0.08 0.11; Ru(s) -6.25 -2.86 0.05"}}, "run_times": ["a search for a fragment's poses with the learned potential PET-MAD (67 atoms): 582 s on 16 vCPUs (Intel Xeon).", "a search for a step's saddles with the learned potential PET-MAD (67 atoms): 373 s on 16 vCPUs (AMD EPYC).", "rev-vdW-DF2 search for a saddle and its ends in our DFT code, with the learned potential PET-MAD choosing the steps (67 atoms): 482 s on 16 vCPUs (Intel Xeon).", "rev-vdW-DF2 relaxation of a slab in our DFT code (56 atoms): 27 s on 16 vCPUs (AMD EPYC).", "rev-vdW-DF2 single point on a slab in our DFT code, with a search for lower electronic states, 3 runs (56 to 67 atoms): 19 to 264 s each on 16 vCPUs (AMD EPYC).", "r²SCAN+rVV10 single point on a slab in our DFT code, with a search for lower electronic states, 2 runs (56 to 67 atoms): 134 to 369 s each on 16 vCPUs (AMD EPYC, Intel Xeon).", "optB88-vdW single point on a slab in our DFT code, with a search for lower electronic states, 2 runs (56 to 67 atoms): 45 to 83 s each on 16 vCPUs (AMD EPYC, Intel Xeon).", "RPBE single point on a slab in our DFT code, with a search for lower electronic states, 2 runs (56 to 67 atoms): 37 to 65 s each on 16 vCPUs (AMD EPYC, Intel Xeon).", "searches for saddles and their ends with a learned potential, and not DFT (67 atoms): 20 s on one shared H100.", "rev-vdW-DF2 force constants of an adsorbate by finite differences in our DFT code, 2 runs (67 atoms): 297 to 697 s each on 16 vCPUs (AMD EPYC)."]}